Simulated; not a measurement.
{"formula": "La5Ru2Pt", "space_group": "I4/mcm", "property": "relaxed structure and formation energy", "method": {"name": "r²SCAN", "program": "dft", "known_error": "On alloys and other crystals with few anions or none in our tests, it missed measured formation enthalpies by 0.05 eV per atom and volumes by 1.5% on average. Its competing phases and elements may have used any of our builds. Put on one zero, their energies agreed within 0.13 meV per atom in nine of ten, but about one magnetic run in fifty ended in another state."}, "notes": ["A learned potential took the relaxation's first steps, and DFT finished it. No distortion of lower symmetry was looked for, except any that an order of spins or orbitals brings, so the crystal may be unstable against one.", "The values with spin–orbit coupling rest on a further run, with no atom moved. All the others leave it out.", "The hull is built from a list of measured and predicted phases of these elements, in the same method. Most of those were relaxed by a learned potential and then loosely by DFT, which in a few left the potential's cell as it was.", "In our tests the cohesive energies of 22 transition metals missed by 0.4 eV per atom on average, and a compound carries its elements' errors in proportion.", "The states at the Fermi level are averaged over about 0.1 eV.", "A label such as La1 counts that element's sites, in the structure's order.", "The formation energy is relative to double hcp La, hcp Ru and fcc Pt.", "Our list of phases has no other structure of this formula, so none was compared."], "values": {"formation_energy_eV_per_atom": -0.511, "energy_above_hull_meV_per_atom": 46, "cohesive_energy_eV_per_atom": 5.25, "band_gap_eV": 0.0, "states_at_fermi_level_per_eV_per_atom": 0.68, "unenhanced_sommerfeld_coefficient_mJ_per_K2_per_mol_of_atoms": 1.61, "density_g_per_cm3": 8.54, "volume_Å3_per_atom": 26.54, "magnetic_order": "none", "formation_energy_with_spin_orbit_eV_per_atom": -0.504, "band_gap_with_spin_orbit_eV": 0.0, "states_at_fermi_level_with_spin_orbit_per_eV_per_atom": 0.67, "dimensions_of_bonding": 3, "is_polar": false, "nearest_neighbours_Å": {"La–Ru": 2.84, "La–Pt": 3.3}, "neighbours": {"La1": "4 Ru at 3.01 Å, 8 La at 3.46 Å and 2 Pt at 3.50 Å", "La2": "3 Ru (1 at 2.84 and 2 at 3.08 Å), 2 Pt at 3.30 Å and 5 La at 3.46 to 3.82 Å", "Ru": "8 La (2 at 2.84, 2 at 3.01 and 4 at 3.08 Å) and 1 Ru at 3.07 Å", "Pt": "10 La (8 at 3.30 and 2 at 3.50 Å)"}, "lowest_mixture_of_other_formulas": [{"formula": "La2Ru", "space_group": "Pnma", "share_of_atoms": 0.75, "formation_energy_eV_per_atom": -0.319, "structure_is_from": "OQMD"}, {"formula": "LaPt", "space_group": "Cmcm", "share_of_atoms": 0.25, "formation_energy_eV_per_atom": -1.273, "structure_is_from": "the Materials Project"}], "energy_above_that_mixture_meV_per_atom": 46}, "structure": {"cell": {"a": 7.789, "c": 14.001}, "sites": [["La", "4c", 0, 0, 0], ["La", "16l", 0.1704, 0.6704, 0.1363], ["Ru", "8h", 0.3608, 0.8608, 0], ["Pt", "4a", 0, 0, 0.25]], "relaxed_in": "r²SCAN", "before_relaxation": {"source": "a calculated one from the Alexandria database", "space_group": "I4/mcm", "cell": {"a": 7.808, "c": 14.009}, "sites": [["La", "4c", 0, 0, 0], ["La", "16l", 0.1693, 0.6693, 0.1372], ["Ru", "8h", 0.3627, 0.8627, 0], ["Pt", "4a", 0, 0, 0.25]]}}, "notes_on_the_results": {"notes": ["The relaxed crystal is itself among the listed phases, one from Alexandria.", "No lower state came from starting with parallel spins."]}, "run_times": {"relaxation_and_ground_state": ["The learned potential PET-MAD, first guess at the structure, which DFT may not use (16 atoms): 14 s on 4 vCPUs (AMD EPYC).", "r²SCAN single point, 4 runs (16 atoms): from 14 s (75 k-points, light settings) to 32 s (75 k-points, spin-polarised, light settings) on 4 vCPUs (AMD EPYC), summing to 1.8 min.", "r²SCAN single point (16 atoms, 245 k-points): 11 s on 16 vCPUs (AMD EPYC).", "r²SCAN relaxation (16 atoms, 5×5×5 k-mesh, 7 steps): 23 s on 16 vCPUs (AMD EPYC).", "r²SCAN single point with band energies (16 atoms, 5×5×5 k-mesh, bands at 70 k-points): 25 s on 16 vCPUs (AMD EPYC).", "r²SCAN single point with density of states (16 atoms, 75 k-points, 600-point k-mesh for the density of states): 17 s on 16 vCPUs (AMD EPYC).", "r²SCAN+SOC single point with density of states (16 atoms, 75 k-points, 600-point k-mesh for the density of states): 2.7 min on 16 vCPUs (Intel Xeon).", "Together these used 72 vCPU-minutes."]}}